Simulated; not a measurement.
{"formula": "PbF2", "space_group": "Fm-3m", "property": "the optical frequencies, with the atoms that move in each", "method": {"name": "lattice dynamics at Γ, starting from the crystal as relaxed in RPBE", "program": "our DFT code", "run_in": "RPBE", "as_run": ["Our DFT code calculated the vibrations at Γ by perturbation theory in RPBE, for the relaxed crystal."], "in_general": "The harmonic frequencies at the zone centre of the primitive cell are calculated in the ground state's own method and magnetic order, for a metal or an insulator. They leave out the longitudinal shift, anharmonicity and the rest of the zone, so they can't show that a crystal is stable. Against 15 or more crystals' measurements, r²SCAN's and HSE06's highest frequency was typically 2 or 3% off, more if soft. Our DFT code gives the force constants, or VASP the forces on displaced atoms, from which our own scripts take them. The scripts impose the crystal's symmetry and the acoustic sum rule, and find the modes."}, "notes": ["Our DFT code calculated the vibrations at Γ by perturbation theory in RPBE, for the relaxed crystal."], "structure": {"cell": {"a": 6.099}, "sites": [["Pb", "4a", 0, 0, 0], ["F", "8c", 0.25, 0.25, 0.25]], "relaxed_in": "RPBE", "starting_structure": "a measured one from the Crystallography Open Database"}, "values": {"lowest_optical_vibration_at_Γ_in_cm⁻¹": 69, "highest_vibration_at_Γ_without_the_longitudinal_shift_in_cm⁻¹": 224}, "notes_on_the_results": {"notes": ["Optical vibrations at Γ in cm⁻¹, each with the element that has the largest share of its kinetic energy: 69 (×3, 85% F), 224 (×3, 100% F). In a polar crystal these are the transverse frequencies.", "Each element's frequency in cm⁻¹, if one of its atoms moved in every primitive cell, all in step, with the other atoms held, as a root mean square over sites and directions: Pb 27 and F 165. The root mean square of all the frequencies at Γ, with the three acoustic ones as zero, is 135 cm⁻¹."]}, "run_times": {"this_calculation": ["Our DFT code, RPBE DFPT Γ-point phonons with their ground state (3 atoms, 6×6×6 k-mesh): 4 s on 4 vCPUs (Intel Xeon)."]}}